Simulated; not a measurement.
{"material": "Ca(001) on ReB₂(11−20) (rhenium diboride structure)", "family": "metal films on borides", "design": {"metal": "Ca(001)", "substrate": "ReB2(11-20)"}, "interface": "Ca(001) on ReB₂(11−20) (rhenium diboride structure)", "metal_structure": "fcc", "model": "A clean film on a clean face, at 0 K. It is strained to a common cell with at least six of its atoms to a layer, and never to a smaller one or a multiple of that, even where the two lattices match, so it usually meets the face at many different sites. The work of adhesion is the work to part them, or twice the metal's surface energy if that is less. The contact angle follows from it by the Young–Dupré equation.", "method": "r²SCAN+rVV10 with PAW at 450 eV, in the DFT code. The learned potential PET-MAD searched for the face's reconstruction and the film's placing, and DFT relaxed the lowest that it found, with the ceramic's lower half held and the film's outer layers rigid. There is no dipole correction. Each material's crystal and surface energy, and an insulator's band edges, were calculated once beforehand, and aren't among this design's timed runs.", "check_against_measurements": {"summary": "The work of adhesion was compared with published wetting, mostly read at second hand (Samsonov 1973, Passerone 2006 and 2007, and others). Nearly all is of liquid drops, whose works were divided by 0.78, the median ratio of the liquids' measured tensions to the calculated surface energies. On 18 pairs, changes were 1.21 J/m² off, against 1.36 for predicting none. All 18 were calculated to wet fully, though 13 were measured at over 90°, perhaps on oxidised faces. Each value is then twice the metal's surface energy, whatever the substrate. With one disputed pair, Cu on TiB₂, the method is no better than predicting no change. The height is unchecked. Those pairs are all on TiB₂, ZrB₂ and HfB₂, so the other borides are unchecked, as are films of Sb, Bi and compounds.", "properties": {"work of adhesion": {"bar": "missed, with an error in a change of 1.21 J/m² where at most 0.45 was allowed, and 55% of signs right where 80% were needed", "least_change_taken_as_resolved": "1.3 J/m²"}}}, "known_limit": "The work to part is the strained film's, while the metal's surface energy is the unstrained one. The contact angle, the cap on the work of adhesion and any interface energy therefore mix the two, and may be biased where the strain changes the film's area by over 5%, as it does in this cell. The size of that bias wasn't calculated.", "caution": "Some of these results are doubtful; see the notes after them.", "work_of_adhesion_J_per_m2": 1.1, "work_to_part_J_per_m2": 2.85, "work_to_part_before_sides_relax_J_per_m2": 3.12, "work_to_part_by_PET_MAD_J_per_m2": 2.37, "contact_angle_degrees": 0, "metal_surface_energy_J_per_m2": 0.55, "ceramic_surface_energy_mean_of_both_faces_J_per_m2": 4.25, "first_layer_above_highest_ceramic_atom_angstrom": 2.13, "first_layer_to_nearest_ceramic_atom": {"Ca–Re": {"least_angstrom": 2.82, "mean_angstrom": 3.07}, "Ca–B": {"least_angstrom": 2.58, "mean_angstrom": 2.66}}, "in_the_top_angstrom_of_a_cell_of_the_bare_face": "4 B and 2 Re", "area_angstrom2": 112.3, "film_principal_strains": [-0.0407, -0.0496], "angle_as_laid_between_film_shortest_in_plane_bond_and_face_shortest_repeat_degrees": 0.0, "k_mesh": [4, 2, 1], "crystals": ["ReB₂ is indexed in P63/mmc, with a = 2.897 Å, c = 7.457 Å, as DFT relaxed it. It started from the Crystallography Open Database's entry 2310090, which PET-MAD relaxed first."], "structure_relaxed_by_PET_MAD": {"cell_angstrom": [[0.0, 7.457, 0.0], [-15.055, 0.0, 0.0], [0.0, 0.0, 29.38]], "elements": ["Re", "Re", "Re", "B", "B", "B", "B", "B", "B", "Re", "Re", "Re", "B", "B", "B", "B", "B", "B", "Re", "Re", "Re", "B", "B", "B", "B", "B", "B", "Re", "Re", "Re", "B", "B", "B", "B", "B", "B", "Re", "Re", "Re", "Re", "Re", "Re", "B", "B", "B", "B", "B", "B", "B", "B", "B", "B", "B", "B", "Re", "Re", "Re", "Re", "Re", "Re", "B", "B", "B", "B", "B", "B", "B", "B", "B", "B", "B", "B", "Re", "Re", "Re", "Re", "Re", "Re", "B", "B", "B", "B", "B", "B", "B", "B", "B", "B", "B", "B", "Re", "Re", "Re", "B", "B", "B", "B", "B", "B", "Re", "Re", "Re", "B", "B", "B", "B", "B", "B", "Ca", "Ca", "Ca", "Ca", "Ca", "Ca", "Ca", "Ca", "Ca", "Ca", "Ca", "Ca", "Ca", "Ca", "Ca", "Ca", "Ca", "Ca", "Ca", "Ca", "Ca", "Ca", "Ca", "Ca", "Ca", "Ca", "Ca", "Ca", "Ca", "Ca", "Ca", "Ca"], "positions_angstrom": [[-9.313, 1.864, 5.593], [-4.295, 1.864, 5.593], [-14.331, 1.864, 5.593], [-9.252, 4.031, 5.5], [-4.233, 4.031, 5.5], [-14.27, 4.031, 5.5], [-9.252, 7.153, 5.502], [-4.234, 7.153, 5.502], [-14.271, 7.153, 5.502], [-5.743, 5.593, 5.593], [-0.725, 5.593, 5.593], [-10.761, 5.593, 5.593], [-5.803, 3.425, 5.503], [-0.785, 3.425, 5.503], [-10.821, 3.425, 5.503], [-5.804, 0.302, 5.501], [-0.786, 0.302, 5.501], [-10.822, 0.302, 5.501], [-6.696, 1.864, 6.836], [-1.678, 1.864, 6.836], [-11.714, 1.864, 6.836], [-6.715, 4.088, 6.856], [-1.697, 4.088, 6.856], [-11.733, 4.088, 6.856], [-6.715, 7.097, 6.856], [-1.697, 7.097, 6.856], [-11.733, 7.097, 6.856], [-8.36, 5.592, 6.836], [-3.342, 5.592, 6.836], [-13.378, 5.592, 6.836], [-8.341, 3.369, 6.855], [-3.322, 3.369, 6.855], [-13.359, 3.369, 6.855], [-8.341, 0.36, 6.855], [-3.322, 0.36, 6.855], [-13.359, 0.36, 6.855], [-5.854, 5.593, 8.323], [-0.836, 5.593, 8.323], [-10.873, 5.593, 8.323], [-9.2, 1.864, 8.323], [-4.182, 1.864, 8.323], [-14.218, 1.864, 8.323], [-5.854, 3.37, 8.323], [-0.836, 3.37, 8.323], [-10.873, 3.37, 8.323], [-9.2, 4.087, 8.323], [-4.182, 4.087, 8.323], [-14.218, 4.087, 8.323], [-9.2, 7.098, 8.323], [-4.182, 7.098, 8.323], [-14.218, 7.098, 8.323], [-5.854, 0.358, 8.323], [-0.836, 0.358, 8.323], [-10.873, 0.358, 8.323], [-8.355, 5.591, 9.746], [-3.336, 5.591, 9.748], [-13.372, 5.591, 9.757], [-6.7, 1.863, 9.757], [-1.682, 1.863, 9.749], [-11.717, 1.863, 9.749], [-8.359, 3.376, 9.757], [-3.35, 3.374, 9.763], [-13.38, 3.374, 9.776], [-6.694, 4.083, 9.777], [-1.668, 4.082, 9.768], [-11.713, 4.08, 9.757], [-6.694, 7.102, 9.775], [-1.669, 7.102, 9.762], [-11.715, 7.105, 9.756], [-8.36, 0.352, 9.755], [-3.351, 0.354, 9.767], [-13.381, 0.354, 9.775], [-5.851, 5.591, 11.259], [-0.799, 5.59, 11.243], [-10.854, 5.591, 11.201], [-9.216, 1.861, 11.199], [-4.217, 1.861, 11.241], [-14.219, 1.862, 11.255], [-5.883, 3.37, 11.251], [-0.816, 3.366, 11.214], [-10.864, 3.363, 11.207], [-9.202, 4.09, 11.209], [-4.206, 4.088, 11.206], [-14.193, 4.082, 11.247], [-9.209, 7.091, 11.204], [-4.204, 7.095, 11.212], [-14.191, 7.098, 11.249], [-5.881, 0.355, 11.245], [-0.813, 0.362, 11.204], [-10.871, 0.362, 11.208], [-6.812, 1.856, 12.623], [-1.794, 1.855, 12.528], [-11.767, 1.861, 12.611], [-6.748, 4.035, 12.683], [-1.689, 4.014, 12.612], [-11.707, 4.052, 12.55], [-6.768, 7.15, 12.658], [-1.724, 7.167, 12.55], [-11.715, 7.128, 12.557], [-8.302, 5.592, 12.61], [-3.221, 5.584, 12.524], [-13.255, 5.584, 12.619], [-8.354, 3.398, 12.558], [-3.291, 3.438, 12.551], [-13.302, 3.42, 12.658], [-8.362, 0.323, 12.547], [-3.328, 0.285, 12.611], [-13.325, 0.306, 12.677], [-23.187, 7.502, 15.161], [-20.243, 5.837, 14.522], [-15.6, 5.81, 14.514], [-27.119, 7.395, 15.168], [-23.078, 11.125, 15.172], [-19.532, 9.543, 14.508], [-14.892, 9.565, 14.516], [-27.01, 11.23, 15.165], [-25.14, 9.234, 18.184], [-21.198, 9.112, 18.131], [-17.578, 7.487, 17.657], [-13.964, 9.13, 18.199], [-25.061, 5.504, 18.184], [-21.181, 5.392, 18.197], [-17.566, 3.759, 17.654], [-13.951, 5.391, 18.129], [-23.221, 7.264, 21.106], [-19.458, 7.264, 21.106], [-15.694, 7.264, 21.106], [-26.985, 7.264, 21.106], [-23.221, 10.993, 21.106], [-19.458, 10.993, 21.106], [-15.694, 10.993, 21.106], [-26.985, 10.993, 21.106], [-25.103, 9.129, 23.88], [-21.339, 9.129, 23.88], [-17.576, 9.129, 23.88], [-13.812, 9.129, 23.88], [-25.103, 5.4, 23.88], [-21.339, 5.4, 23.88], [-17.576, 5.4, 23.88], [-13.812, 5.4, 23.88]]}, "structure_relaxed_by_DFT": {"cell_angstrom": [[0.0, 7.457, 0.0], [-15.055, 0.0, 0.0], [0.0, 0.0, 29.38]], "elements": ["Re", "Re", "Re", "B", "B", "B", "B", "B", "B", "Re", "Re", "Re", "B", "B", "B", "B", "B", "B", "Re", "Re", "Re", "B", "B", "B", "B", "B", "B", "Re", "Re", "Re", "B", "B", "B", "B", "B", "B", "Re", "Re", "Re", "Re", "Re", "Re", "B", "B", "B", "B", "B", "B", "B", "B", "B", "B", "B", "B", "Re", "Re", "Re", "Re", "Re", "Re", "B", "B", "B", "B", "B", "B", "B", "B", "B", "B", "B", "B", "Re", "Re", "Re", "Re", "Re", "Re", "B", "B", "B", "B", "B", "B", "B", "B", "B", "B", "B", "B", "Re", "Re", "Re", "B", "B", "B", "B", "B", "B", "Re", "Re", "Re", "B", "B", "B", "B", "B", "B", "Ca", "Ca", "Ca", "Ca", "Ca", "Ca", "Ca", "Ca", "Ca", "Ca", "Ca", "Ca", "Ca", "Ca", "Ca", "Ca", "Ca", "Ca", "Ca", "Ca", "Ca", "Ca", "Ca", "Ca", "Ca", "Ca", "Ca", "Ca", "Ca", "Ca", "Ca", "Ca"], "positions_angstrom": [[-9.313, 1.864, 5.593], [-4.295, 1.864, 5.593], [-14.331, 1.864, 5.593], [-9.252, 4.031, 5.5], [-4.233, 4.031, 5.5], [-14.27, 4.031, 5.5], [-9.252, 7.153, 5.502], [-4.234, 7.153, 5.502], [-14.271, 7.153, 5.502], [-5.743, 5.593, 5.593], [-0.725, 5.593, 5.593], [-10.761, 5.593, 5.593], [-5.803, 3.425, 5.503], [-0.785, 3.425, 5.503], [-10.821, 3.425, 5.503], [-5.804, 0.302, 5.501], [-0.786, 0.302, 5.501], [-10.822, 0.302, 5.501], [-6.696, 1.864, 6.836], [-1.678, 1.864, 6.836], [-11.714, 1.864, 6.836], [-6.715, 4.088, 6.856], [-1.697, 4.088, 6.856], [-11.733, 4.088, 6.856], [-6.715, 7.097, 6.856], [-1.697, 7.097, 6.856], [-11.733, 7.097, 6.856], [-8.36, 5.592, 6.836], [-3.342, 5.592, 6.836], [-13.378, 5.592, 6.836], [-8.341, 3.369, 6.855], [-3.322, 3.369, 6.855], [-13.359, 3.369, 6.855], [-8.341, 0.36, 6.855], [-3.322, 0.36, 6.855], [-13.359, 0.36, 6.855], [-5.854, 5.593, 8.323], [-0.836, 5.593, 8.323], [-10.873, 5.593, 8.323], [-9.2, 1.864, 8.323], [-4.182, 1.864, 8.323], [-14.218, 1.864, 8.323], [-5.854, 3.37, 8.323], [-0.836, 3.37, 8.323], [-10.873, 3.37, 8.323], [-9.2, 4.087, 8.323], [-4.182, 4.087, 8.323], [-14.218, 4.087, 8.323], [-9.2, 7.098, 8.323], [-4.182, 7.098, 8.323], [-14.218, 7.098, 8.323], [-5.854, 0.358, 8.323], [-0.836, 0.358, 8.323], [-10.873, 0.358, 8.323], [-8.355, 5.592, 9.738], [-3.348, 5.593, 9.744], [-13.383, 5.592, 9.752], [-6.69, 1.864, 9.749], [-1.67, 1.864, 9.743], [-11.718, 1.863, 9.739], [-8.36, 3.373, 9.754], [-3.35, 3.373, 9.766], [-13.385, 3.373, 9.77], [-6.687, 4.083, 9.77], [-1.667, 4.083, 9.768], [-11.713, 4.083, 9.754], [-6.688, 7.101, 9.768], [-1.667, 7.101, 9.767], [-11.713, 7.101, 9.754], [-8.36, 0.354, 9.753], [-3.351, 0.355, 9.767], [-13.386, 0.354, 9.771], [-5.849, 5.591, 11.235], [-0.801, 5.591, 11.236], [-10.86, 5.591, 11.207], [-9.214, 1.863, 11.206], [-4.216, 1.863, 11.234], [-14.223, 1.863, 11.237], [-5.863, 3.362, 11.244], [-0.813, 3.356, 11.219], [-10.853, 3.35, 11.198], [-9.217, 4.103, 11.2], [-4.205, 4.101, 11.212], [-14.209, 4.093, 11.242], [-9.221, 7.078, 11.196], [-4.205, 7.084, 11.218], [-14.209, 7.09, 11.247], [-5.862, 0.364, 11.239], [-0.813, 0.372, 11.214], [-10.857, 0.374, 11.202], [-6.828, 1.861, 12.584], [-1.812, 1.861, 12.52], [-11.785, 1.862, 12.584], [-6.726, 4.036, 12.668], [-1.69, 4.004, 12.62], [-11.718, 4.033, 12.537], [-6.746, 7.15, 12.648], [-1.714, 7.184, 12.589], [-11.724, 7.149, 12.547], [-8.288, 5.591, 12.583], [-3.208, 5.589, 12.522], [-13.244, 5.59, 12.591], [-8.349, 3.421, 12.543], [-3.305, 3.455, 12.584], [-13.328, 3.421, 12.651], [-8.355, 0.305, 12.534], [-3.33, 0.276, 12.619], [-13.347, 0.308, 12.671], [-23.282, 7.508, 15.102], [-20.307, 5.72, 14.472], [-15.617, 5.7, 14.525], [-27.046, 7.364, 15.119], [-23.146, 11.09, 15.115], [-19.512, 9.443, 14.523], [-14.83, 9.438, 14.473], [-26.923, 11.244, 15.105], [-25.133, 9.236, 18.144], [-21.215, 9.168, 18.076], [-17.582, 7.456, 17.555], [-13.937, 9.17, 18.147], [-25.06, 5.507, 18.145], [-21.2, 5.439, 18.144], [-17.553, 3.726, 17.557], [-13.924, 5.443, 18.081], [-23.215, 7.298, 21.039], [-19.452, 7.298, 21.039], [-15.688, 7.298, 21.039], [-26.979, 7.298, 21.039], [-23.215, 11.026, 21.039], [-19.452, 11.026, 21.039], [-15.688, 11.026, 21.039], [-26.979, 11.026, 21.039], [-25.097, 9.162, 23.814], [-21.334, 9.162, 23.814], [-17.57, 9.162, 23.814], [-13.806, 9.162, 23.814], [-25.097, 5.434, 23.814], [-21.334, 5.434, 23.814], [-17.57, 5.434, 23.814], [-13.806, 5.434, 23.814]]}, "work_of_adhesion_is_capped": "The calculated work to part is larger than the metal's own work of cohesion, so the work of adhesion is the latter. The work to part is the interface's, and a margin of under about 0.1 J/m² doesn't settle which would break first.", "notes_on_the_results": {"warnings": ["The first layer's atoms have moved sideways against one another by 1.0 Å in rms, so that layer has turned or rearranged under the rest of the film, and the results are for that structure. In PET-MAD this placing takes 2.37 J/m² to part, against a median of 2.36 for all 16."]}, "run_times": ["search of a film's placings with PET-MAD (140 atoms): 98 s on 16 vCPUs (Intel Xeon).", "r²SCAN+rVV10 relaxation of a slab, 5 runs (32 to 140 atoms): 41 to 759 s each on 16 vCPUs (AMD EPYC, Intel Xeon)."]}